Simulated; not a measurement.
{"formula": "Ag(C8H6ON4S)(PF6)", "space_group": "Cm", "property": "electronic permittivity and Born charges", "method": {"name": "HSE06 perturbation theory, with the ions held, on the structure from r²SCAN+rVV10", "program": "dft", "known_error": "In our tests of HSE06 on 19 crystals without moments, the electronic permittivity was typically 2% from the measured one, and at worst 35% too low, but no tested crystal was molecular or hydrogen-bonded."}, "notes": ["The indices and the reflectance, at normal incidence, hold well below the gap and above the vibrations, and the polarisability is by Clausius and Mossotti's relation. A single permittivity is a mean over directions, and the single index and the reflectance follow from the mean electronic permittivity. The principal indices are listed lowest first, and the birefringence is their spread.", "Tensors have x along a and y in the plane of a and b, and a Born tensor is that of the atom at its site's listed position, with a row for each direction of the field. An element's sites are numbered in the structure's order.", "The structure's stability wasn't tested in HSE06.", "The remaining notes are on the crystal's structure and ground state.", "r²SCAN+rVV10 puts Cu's and Ag's filled d levels too high, so such a compound's gap is typically 0.6 to 1.1 eV too narrow, and can close."], "caution": "Some of these results are doubtful; see the notes after them.", "structure": {"cell": {"a": 10.909, "b": 10.077, "c": 5.78, "beta": 112.08}, "sites": [["Ag", "2a", 0.0039, 0, 0.0064], ["C", "4b", 0.1437, 0.289, 0.1065], ["C", "4b", 0.1743, 0.177, 0.7881], ["C", "4b", 0.251, 0.368, 0.1247], ["C", "4b", 0.2838, 0.2548, 0.8152], ["P", "2a", 0.4256, 0, 0.4428], ["O", "2a", 0.9599, 0, 0.418], ["N", "4b", 0.1065, 0.1915, 0.9366], ["N", "4b", 0.3223, 0.3498, 0.9866], ["H", "4b", 0.0879, 0.3028, 0.2255], ["H", "4b", 0.1406, 0.1018, 0.645], ["H", "4b", 0.3422, 0.2385, 0.7019], ["S", "2a", 0.814, 0, 0.3579], ["F", "2a", 0.2691, 0, 0.3987], ["F", "2a", 0.3885, 0, 0.1462], ["F", "2a", 0.4623, 0, 0.7394], ["F", "2a", 0.5818, 0, 0.4892], ["F", "4b", 0.4262, 0.161, 0.4415]], "relaxed_in": "r²SCAN+rVV10", "starting_structure": "a measured one from the Crystallography Open Database"}, "values": {"electronic_permittivity": 2.86, "refractive_index": 1.69, "principal_refractive_indices": [1.6, 1.713, 1.759], "birefringence": 0.159, "reflectance_below_the_gap": 0.066, "electronic_polarisability_Å3_per_formula_unit": 26.9, "electronic_permittivity_tensor": [[2.88, 0, -0.13], [0, 3.09, 0], [-0.13, 0, 2.61]], "born_charges_e": [{"site": "Ag", "mean": 1.23, "tensor": [[1.49, 0, -0.29], [0, 1.38, 0], [-0.04, 0, 0.82]]}, {"site": "C1", "mean": 0.03, "tensor": [[0.34, 0.13, 0.05], [-0.26, -0.19, -0.3], [-0.27, -0.33, -0.05]]}, {"site": "C2", "mean": 0.11, "tensor": [[-0.09, -0.16, -0.02], [0.41, 0.29, -0.14], [0.45, 0.23, 0.14]]}, {"site": "C3", "mean": 0.12, "tensor": [[-0.2, -0.13, -0.18], [0.33, 0.62, 0.15], [0.27, 0.43, -0.08]]}, {"site": "C4", "mean": 0.09, "tensor": [[0.36, 0.14, 0.01], [-0.45, -0.09, -0.18], [-0.42, -0.34, 0.01]]}, {"site": "P", "mean": 3.94, "tensor": [[4.09, 0, 0.13], [0, 3.92, 0], [-0.15, 0, 3.8]]}, {"site": "O", "mean": -1.24, "tensor": [[-1.71, 0, -0.05], [0, -0.79, 0], [-1.06, 0, -1.22]]}, {"site": "N1", "mean": -0.34, "tensor": [[-0.37, -0.17, 0.02], [-0.06, -0.49, 0.26], [-0.13, 0.02, -0.17]]}, {"site": "N2", "mean": -0.5, "tensor": [[-0.57, -0.22, 0.05], [0, -0.66, 0.03], [0.02, -0.05, -0.26]]}, {"site": "H1", "mean": 0.15, "tensor": [[0.18, -0.04, -0.01], [0.02, 0.12, 0.03], [0.02, 0.01, 0.14]]}, {"site": "H2", "mean": 0.2, "tensor": [[0.23, 0.05, 0.1], [0.06, 0.16, 0.06], [0.1, 0.03, 0.21]]}, {"site": "H3", "mean": 0.16, "tensor": [[0.18, -0.05, -0.05], [-0.07, 0.14, 0.01], [0, 0.02, 0.17]]}, {"site": "S", "mean": 1.39, "tensor": [[1.69, 0, 0.35], [0, 0.93, 0], [0.92, 0, 1.56]]}, {"site": "F1", "mean": -0.92, "tensor": [[-1.35, 0, -0.11], [0, -0.69, 0], [-0.13, 0, -0.72]]}, {"site": "F2", "mean": -0.84, "tensor": [[-0.68, 0, 0.01], [0, -0.7, 0], [0.11, 0, -1.13]]}, {"site": "F3", "mean": -0.88, "tensor": [[-0.7, 0, 0], [0, -0.67, 0], [0.13, 0, -1.26]]}, {"site": "F4", "mean": -0.92, "tensor": [[-1.46, 0, -0.04], [0, -0.62, 0], [0.05, 0, -0.67]]}, {"site": "F5", "mean": -0.91, "tensor": [[-0.73, 0.09, 0.03], [0.06, -1.29, 0], [0.04, 0, -0.71]]}]}, "ground_state": {"method": "r²SCAN+rVV10", "program": "dft", "energy_above_hull_meV_per_atom": 268, "magnetic_order": "none"}, "notes_on_the_results": {"notes": ["Light that passes straight through the layers has indices of 1.696 and 1.759, which differ by 0.062.", "Where the gap without exact exchange is narrow or closed, as it is here, HSE06's electronic permittivity can be far off.", "The remaining notes are on the crystal's structure and ground state.", "Its volume ends 7% smaller than in the measured structure from which it began. The calculation leaves out thermal and zero-point expansion."]}, "run_times": {"this_property": ["HSE06 single point (28 atoms, 32 k-points): 39 s on 16 vCPUs (AMD EPYC).", "HSE06 DFPT permittivity and Born charges with their ground state (28 atoms, 32 k-points, further k-points of its own for the field's response): 75 s on 32 vCPUs (Intel Xeon).", "Together these used 50 vCPU-minutes."]}}